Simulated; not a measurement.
{"formula": "GdMo16O44", "space_group": "P1", "property": "a calculation that gave no result", "of": {"calculation": "the spins' linear response", "settings": {"transition": "Curie", "functional": "r2SCAN"}}, "method": {"name": "the spins' linear response, for the crystal as relaxed in r²SCAN+U (U = 2.7 eV on Mo)", "program": "dft"}, "notes": ["The remaining notes are on the crystal's structure and ground state.", "The gap in r²SCAN+U may be too narrow, but a U on Mo or W can also open a gap in a crystal that is really a metal.", "r²SCAN+U can choose the wrong magnetic order, or give one to a crystal that really has none.", "With a U, an order of the d orbitals can distort a crystal far more than it really does."], "structure": {"cell": {"a": 10.869, "b": 10.948, "c": 11.119, "alpha": 90.39, "beta": 118.63, "gamma": 119.74}, "sites": [["Gd", "1a", 0, 0, 0], ["Mo", "1a", 0.19, 0.3315, 0.6195], ["Mo", "1a", 0.2328, 0.5767, 0.387], ["Mo", "1a", 0.2477, 0.6239, 0.859], ["Mo", "1a", 0.2663, 0.8304, 0.1475], ["Mo", "1a", 0.2776, 0.8632, 0.6227], ["Mo", "1a", 0.2928, 0.129, 0.8618], ["Mo", "1a", 0.3003, 0.1479, 0.4406], ["Mo", "1a", 0.3133, 0.4376, 0.1442], ["Mo", "1a", 0.6854, 0.5577, 0.8537], ["Mo", "1a", 0.7017, 0.8483, 0.5596], ["Mo", "1a", 0.7131, 0.1258, 0.3746], ["Mo", "1a", 0.7131, 0.8744, 0.1362], ["Mo", "1a", 0.7319, 0.1666, 0.8489], ["Mo", "1a", 0.7588, 0.3736, 0.1448], ["Mo", "1a", 0.7712, 0.4246, 0.6111], ["Mo", "1a", 0.8056, 0.6671, 0.3724], ["O", "1a", 0.009, 0.4829, 0.2572], ["O", "1a", 0.0445, 0.7771, 0.498], ["O", "1a", 0.086, 0.8316, 0.0824], ["O", "1a", 0.1709, 0.086, 0.2523], ["O", "1a", 0.1766, 0.007, 0.9235], ["O", "1a", 0.1868, 0.2091, 0.7566], ["O", "1a", 0.2027, 0.1879, 0.5095], ["O", "1a", 0.2263, 0.4589, 0.497], ["O", "1a", 0.2258, 0.4776, 0.7425], ["O", "1a", 0.2297, 0.4977, 0.9966], ["O", "1a", 0.2414, 0.4468, 0.2562], ["O", "1a", 0.2459, 0.2556, 0.0799], ["O", "1a", 0.2634, 0.7197, 0.4985], ["O", "1a", 0.2672, 0.765, 0.0021], ["O", "1a", 0.2709, 0.7537, 0.7485], ["O", "1a", 0.2735, 0.7131, 0.2566], ["O", "1a", 0.3097, 0.0293, 0.7517], ["O", "1a", 0.3223, 0.0064, 0.5012], ["O", "1a", 0.4511, 0.0148, 0.2515], ["O", "1a", 0.4591, 0.4364, 0.7483], ["O", "1a", 0.4956, 0.6877, 0.4962], ["O", "1a", 0.502, 0.2709, 0.009], ["O", "1a", 0.5023, 0.3103, 0.5013], ["O", "1a", 0.5071, 0.7298, 0.9906], ["O", "1a", 0.5385, 0.5593, 0.2453], ["O", "1a", 0.5429, 0.9842, 0.743], ["O", "1a", 0.6852, 0.9938, 0.5049], ["O", "1a", 0.6881, 0.9674, 0.2446], ["O", "1a", 0.7246, 0.2861, 0.7438], ["O", "1a", 0.7358, 0.2503, 0.2462], ["O", "1a", 0.7359, 0.2776, 0.5015], ["O", "1a", 0.7389, 0.2331, 0.9996], ["O", "1a", 0.7524, 0.7387, 0.9195], ["O", "1a", 0.7589, 0.5533, 0.7426], ["O", "1a", 0.7668, 0.4933, 0.9993], ["O", "1a", 0.7737, 0.5392, 0.5012], ["O", "1a", 0.7779, 0.521, 0.2515], ["O", "1a", 0.7964, 0.8094, 0.4871], ["O", "1a", 0.8252, 0.8007, 0.2426], ["O", "1a", 0.8281, 0.9979, 0.0728], ["O", "1a", 0.8313, 0.9052, 0.7473], ["O", "1a", 0.9092, 0.1619, 0.9057], ["O", "1a", 0.9669, 0.2264, 0.5003], ["O", "1a", 0.9909, 0.5164, 0.741]], "relaxed_in": "r²SCAN+U (U = 2.7 eV on Mo)", "starting_structure": "a calculated one from the Open Quantum Materials Database"}, "ground_state": {"method": "r²SCAN+U", "program": "dft", "energy_above_hull_meV_per_atom": 2, "magnetic_order": "ferrimagnetic"}, "notes_on_the_results": {"notes": ["The calculation in r²SCAN gave no ordering temperature. The response leaves out the U with which the crystal was relaxed. Its cell's response is too large for what a run is given here, even on a coarser k-mesh, so there are no values.", "The remaining notes are on the crystal's structure and ground state.", "The crystal's relaxation began in space group R-3 with 61 atoms in the primitive cell, and didn't keep that symmetry.", "Against the structure on which the magnetic orders were first compared, the lowest one's relaxation shifts atoms by up to 0.10 Å."]}, "run_times": {"this_calculation": ["r²SCAN single point (61 atoms, 3×3×3 k-mesh, spin-polarised, light settings): 5.7 min on 16 vCPUs (AMD EPYC).", "r²SCAN single point with exchange couplings, out of memory, 3 runs (61 atoms, spin-polarised): from 16 s (60 k-points) to 44 s (5×5×5 k-mesh) on 16 vCPUs (AMD EPYC), summing to 80 s.", "Together these used 1.9 vCPU-hours."]}}